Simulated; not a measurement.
{"material": "BaZrO₃/BaHf₀.₅Ti₀.₅O₃ on BaZrO₃(001)", "family": "junctions of perovskite oxides", "design": {"substrate": "BaZrO3", "face": "001", "first": "BaZrO3", "second": "BaHf0.5Ti0.5O3"}, "junction": "BaZrO₃/BaHf₀.₅Ti₀.₅O₃ on BaZrO₃(001)", "structure": "perovskite", "substrate": "BaZrO₃", "face": "(001)", "method": {"program": "dft", "version": "0.2.0 for most permittivities and relaxations of superlattices", "settings": "PAW at 520 eV. Each layer is relaxed in r²SCAN as a strained bulk crystal. Its band edges are those of a dielectric-dependent hybrid, which is PBE0 with its share of exact exchange set once to the inverse of the layer's electronic permittivity in r²SCAN. r²SCAN adds the shifts from a finer k-mesh and from spin–orbit coupling. The potentials at the atoms of an r²SCAN superlattice line up the two layers, whose middles are held while the interfaces relax, and the barriers are the mean of its two interfaces'."}, "check_against_measurements": {"summary": "The barrier for holes was compared with five measured junctions (Schafranek et al., 2011; Treske et al., 2015; Baniecki et al., 2017; Kim et al., 2019; Hoffmann et al., 2026), which are too few for a verdict. Two of the five are photoemission values that their authors think 0.3 and 0.4 eV too small, and two more junctions were left out since laboratories disagree. Its mean error was 0.58 eV in a value, more than the measured values' mean size of 0.34 eV, and 0.43 eV in a change between two junctions, which beats predicting no change (0.73 eV) only through one of the five. Two barriers calculated as 1.1 eV were measured as 0.16 and 0.30 eV, and one calculated as −0.54 eV as 0.15 eV. HSE06, which hadn't been chosen beforehand, did better on the same five, with 0.37 eV in a value and 0.16 eV in a change. The barrier for electrons did worse than predicting no change, with a mean error of 1.2 eV on six junctions, whose values were derived from valence offsets and gaps, or from tunnelling fits that their authors call underestimates (Kim et al., 2017 and 2019; Cho et al., 2021). Alloys and the gaps are unchecked.", "properties": {"barrier for holes": {"bar": "missed, with too few cases, an error in a change of 0.43 eV, against a bar of 0.35 and 0.73 for predicting no change, and an error in a value of 0.58 eV, against a bar of 0.17", "least_change_taken_as_resolved": "0.75 eV"}}, "failed": {"barrier for electrons": "an error in a change of 0.83 eV, against a bar of 0.13 and 0.27 for predicting no change"}}, "warnings": "An alloy is one small ordered cell, the interfaces are undoped, and the atoms don't vibrate. Whether a layer could be grown, or would relax its strain, separate or take another structure, is untested. Each bulk layer keeps a centre of inversion, so a ferroelectric is calculated unpolarised. The superlattice's free planes can polarise. In five junctions with a titanate, barring their moves in the plane changed the r²SCAN line-up by up to 0.05 eV. Relaxed in the DFT code's r²SCAN, eleven alloys' lattice constants lay from 0.1% below to 0.8% above the interpolated ones, so an alloy's strains can be out by that much. Two B cations in equal amounts are in rock-salt order, whose gap may be far from a random alloy's. The layers share an AO plane at one interface and a BO₂ plane at the other, and the barriers are the mean of the two. Those planes leave no charge even where the cations' valences differ, so any electron gas is left out.", "definitions": "The barrier for electrons is the second layer's conduction edge less the first's, and that for holes is the first's valence edge less the second's. Of the four methods, the last is the result, and the only one that the check against measurements speaks of. The substrate only sets the lattice in the plane. Strain is positive under tension, against a lattice that in an alloy is interpolated linearly between calculated ones.", "barriers_from_the_first_layer_into_the_second_eV": {"r²SCAN": {"electrons": -0.88, "holes": -0.218}, "HSE06": {"electrons": -0.733, "holes": -0.224}, "dielectric-dependent hybrid": {"electrons": -0.824, "holes": -0.37}, "that hybrid with spin–orbit coupling": {"electrons": -0.806, "holes": -0.364}}, "calculated_alignment": "straddling (type I)", "layers": [{"material": "BaZrO₃", "is_an_ordered_model_of_an_alloy": false, "strains_along_the_cell_vectors_in_the_plane_percent": [0.0, 0.0], "principal_strains_in_the_plane_percent": [0.0, 0.0], "strain_along_the_growth_percent": 0.01, "mean_bonds_A": {"Zr–O": 2.103}, "mean_B_O_B_angles_degrees": {"in the plane": 179.7, "across the plane": 179.6}, "electronic_permittivity_r2scan": 4.48, "share_of_exact_exchange": 0.223, "orbitals_of_the_edges_r2scan": {"valence": {"O 2p": 1.0}, "conduction": {"Zr 4d": 1.0}}, "gap_eV": {"r²SCAN": 3.732, "HSE06": 4.691, "dielectric-dependent hybrid": 5.195, "that hybrid with spin–orbit coupling": 5.163}, "structure_before_relaxing_A": {"symbols": ["O", "O", "O", "O", "O", "O", "O", "O", "O", "O", "O", "O", "Zr", "Zr", "Zr", "Zr", "Ba", "Ba", "Ba", "Ba"], "cell": [[5.947, 0.0, 0.0], [0.0, 5.947, 0.0], [0.0, 0.0, 8.41]], "positions": [[1.338075, 1.635425, -0.210258], [4.311575, 1.338075, 0.210258], [1.635425, 4.608925, -0.210258], [4.608925, 4.311575, 0.210258], [0.297338, 0.0, 2.1025], [2.676162, 2.9735, 2.1025], [1.338075, 1.635425, 4.415258], [4.311575, 1.338075, 3.994742], [1.635425, 4.608925, 4.415258], [4.608925, 4.311575, 3.994742], [-0.297338, 0.0, 6.3075], [3.270838, 2.9735, 6.3075], [0.0, 0.0, 0.0], [2.9735, 2.9735, 0.0], [0.0, 0.0, 4.205], [2.9735, 2.9735, 4.205], [2.9735, 0.0, 2.1025], [0.0, 2.9735, 2.1025], [2.9735, 0.0, 6.3075], [0.0, 2.9735, 6.3075]]}, "structure_after_relaxing_A": {"symbols": ["O", "O", "O", "O", "O", "O", "O", "O", "O", "O", "O", "O", "Zr", "Zr", "Zr", "Zr", "Ba", "Ba", "Ba", "Ba"], "cell": [[5.947, 0.0, 0.0], [0.0, 5.947, 0.0], [0.0, 0.0, 8.410526]], "positions": [[1.486929, 1.486549, 8.405404], [4.460429, 1.486951, 0.005122], [1.486571, 4.460049, 8.405404], [4.460071, 4.460451, 0.005122], [0.007461, -0.000198, 2.102632], [2.966039, 2.973302, 2.102632], [1.486929, 1.486549, 4.210385], [4.460429, 1.486951, 4.200141], [1.486571, 4.460049, 4.210385], [4.460071, 4.460451, 4.200141], [5.939539, 0.000198, 6.307895], [2.980961, 2.973698, 6.307895], [-0.0, -0.0, 0.0], [2.9735, 2.9735, 0.0], [-0.0, -0.0, 4.205263], [2.9735, 2.9735, 4.205263], [2.973296, -0.000427, 2.102632], [0.000204, 2.973073, 2.102632], [2.973704, 0.000427, 6.307895], [-0.000204, 2.973927, 6.307895]]}}, {"material": "BaHf₀.₅Ti₀.₅O₃", "is_an_ordered_model_of_an_alloy": true, "strains_along_the_cell_vectors_in_the_plane_percent": [2.92, 2.92], "principal_strains_in_the_plane_percent": [2.92, 2.92], "strain_along_the_growth_percent": -1.82, "mean_bonds_A": {"Hf–O": 2.119, "Ti–O": 2.021}, "mean_B_O_B_angles_degrees": {"in the plane": 180.0, "across the plane": 180.0}, "electronic_permittivity_r2scan": 5.05, "share_of_exact_exchange": 0.198, "orbitals_of_the_edges_r2scan": {"valence": {"O 2p": 0.996}, "conduction": {"O 2p": 0.023, "Hf 5d": 0.226, "Ti 3d": 0.75}}, "gap_eV": {"r²SCAN": 2.634, "HSE06": 3.735, "dielectric-dependent hybrid": 4.001, "that hybrid with spin–orbit coupling": 3.993}, "structure_before_relaxing_A": {"symbols": ["O", "O", "O", "O", "O", "O", "O", "O", "O", "O", "O", "O", "Hf", "Ti", "Ti", "Hf", "Ba", "Ba", "Ba", "Ba"], "cell": [[5.947, 0.0, 0.0], [0.0, 5.947, 0.0], [0.0, 0.0, 8.030877]], "positions": [[1.338075, 1.635425, -0.20078], [4.311575, 1.338075, 0.20078], [1.635425, 4.608925, -0.20078], [4.608925, 4.311575, 0.20078], [0.297338, 0.0, 2.007719], [2.676162, 2.9735, 2.007719], [1.338075, 1.635425, 4.216218], [4.311575, 1.338075, 3.814659], [1.635425, 4.608925, 4.216218], [4.608925, 4.311575, 3.814659], [-0.297338, 0.0, 6.023158], [3.270838, 2.9735, 6.023158], [0.0, 0.0, 0.0], [2.9735, 2.9735, 0.0], [0.0, 0.0, 4.015438], [2.9735, 2.9735, 4.015438], [2.9735, 0.0, 2.007719], [0.0, 2.9735, 2.007719], [2.9735, 0.0, 6.023158], [0.0, 2.9735, 6.023158]]}, "structure_after_relaxing_A": {"symbols": ["O", "O", "O", "O", "O", "O", "O", "O", "O", "O", "O", "O", "Hf", "Ti", "Ti", "Hf", "Ba", "Ba", "Ba", "Ba"], "cell": [[5.947, 0.0, 0.0], [0.0, 5.947, 0.0], [-2.2e-05, 0.0, 8.022422]], "positions": [[1.514955, 1.514976, 8.022034], [4.43206, 1.51493, 0.000388], [1.514918, 4.43207, 8.022035], [4.432023, 4.432024, 0.000389], [0.000587, 2.1e-05, 2.07214], [2.972902, 2.973521, 1.939072], [1.458549, 1.45857, 4.011599], [4.488466, 1.458524, 4.010823], [1.458512, 4.488476, 4.0116], [4.488429, 4.48843, 4.010823], [5.946391, -2.1e-05, 5.950283], [2.974076, 2.973479, 6.083351], [-0.0, -0.0, 0.0], [2.9735, 2.9735, 0.0], [-1.1e-05, -0.0, 4.011211], [2.973489, 2.9735, 4.011211], [2.973442, -3e-05, 2.005594], [4.7e-05, 2.97347, 2.005617], [2.973536, 3e-05, 6.016829], [-6.9e-05, 2.97353, 6.016805]]}}], "superlattice": {"thicknesses_A": {"BaHf₀.₅Ti₀.₅O₃": 22.1, "BaZrO₃": 27.3}, "atoms_held": [1, 3, 6, 8, 11, 14, 17, 20, 23, 26, 29, 31, 34, 36, 39, 42, 45, 48, 51, 53, 56, 59, 63, 66, 70, 73, 76, 79, 82, 85, 89, 92, 95, 98, 102, 105, 108, 111, 115, 118], "structure_before_relaxing_A": {"symbols": ["O", "O", "O", "O", "O", "O", "O", "O", "O", "O", "O", "O", "O", "O", "O", "O", "O", "O", "O", "O", "O", "O", "O", "O", "O", "O", "O", "O", "O", "O", "O", "O", "O", "Hf", "Hf", "Hf", "Ti", "Ti", "Ti", "Ti", "Ti", "Hf", "Hf", "Hf", "Ba", "Ba", "Ba", "Ba", "Ba", "Ba", "Ba", "Ba", "Ba", "Ba", "Ba", "O", "O", "O", "O", "O", "O", "O", "O", "O", "O", "O", "O", "O", "O", "O", "O", "O", "O", "O", "O", "O", "O", "O", "O", "O", "O", "O", "O", "O", "O", "O", "O", "O", "O", "O", "O", "O", "O", "O", "Zr", "Zr", "Zr", "Zr", "Zr", "Zr", "Zr", "Zr", "Zr", "Zr", "Zr", "Zr", "Zr", "Ba", "Ba", "Ba", "Ba", "Ba", "Ba", "Ba", "Ba", "Ba", "Ba", "Ba", "Ba", "Ba"], "cell": [[5.947, 0.0, 0.0], [0.0, 5.947, 0.0], [-6e-05, 0.0, 49.39587]], "positions": [[1.514917, 1.514976, 49.395482], [1.514955, 1.514976, 8.022034], [1.514933, 1.514976, 16.044456], [4.432038, 1.51493, 8.02281], [4.432016, 1.51493, 16.045232], [1.51488, 4.43207, 49.395483], [1.514918, 4.43207, 8.022035], [1.514896, 4.43207, 16.044457], [4.432001, 4.432024, 8.022811], [4.431979, 4.432024, 16.045233], [0.000587, 2.1e-05, 2.07214], [0.000565, 2.1e-05, 10.094562], [0.000543, 2.1e-05, 18.116984], [2.972902, 2.973521, 1.939072], [2.97288, 2.973521, 9.961494], [2.972858, 2.973521, 17.983916], [1.458549, 1.45857, 4.011599], [1.458527, 1.45857, 12.034021], [1.458505, 1.45857, 20.056443], [4.488466, 1.458524, 4.010823], [4.488444, 1.458524, 12.033245], [4.488422, 1.458524, 20.055667], [1.458512, 4.488476, 4.0116], [1.45849, 4.488476, 12.034022], [1.458468, 4.488476, 20.056444], [4.488429, 4.48843, 4.010823], [4.488407, 4.48843, 12.033245], [4.488385, 4.48843, 20.055667], [5.946391, 5.946979, 5.950283], [5.946369, 5.946979, 13.972705], [2.974076, 2.973479, 6.083351], [2.974054, 2.973479, 14.105773], [2.974032, 2.973479, 22.128195], [-0.0, -0.0, -0.0], [5.946978, -0.0, 8.022422], [5.946956, -0.0, 16.044844], [2.973478, 2.9735, 8.022422], [2.973456, 2.9735, 16.044844], [5.946989, -0.0, 4.011211], [5.946967, -0.0, 12.033633], [5.946945, -0.0, 20.056055], [2.973489, 2.9735, 4.011211], [2.973467, 2.9735, 12.033633], [2.973445, 2.9735, 20.056055], [2.973442, 5.94697, 2.005594], [2.97342, 5.94697, 10.028016], [2.973398, 5.94697, 18.050438], [4.7e-05, 2.97347, 2.005617], [2.5e-05, 2.97347, 10.028039], [3e-06, 2.97347, 18.050461], [2.973536, 3e-05, 6.016829], [2.973514, 3e-05, 14.039251], [5.946931, 2.97353, 6.016805], [5.946909, 2.97353, 14.039227], [5.946887, 2.97353, 22.061649], [1.486868, 1.486549, 24.15917], [1.486868, 1.486549, 32.569696], [1.486868, 1.486549, 40.980222], [4.460368, 1.486951, 24.169414], [4.460368, 1.486951, 32.57994], [4.460368, 1.486951, 40.990466], [4.460429, 1.486951, 0.005122], [1.48651, 4.460049, 24.15917], [1.486511, 4.460049, 32.569696], [1.486511, 4.460049, 40.980222], [4.460011, 4.460451, 24.169414], [4.460011, 4.460451, 32.57994], [4.460011, 4.460451, 40.990466], [4.460071, 4.460451, 0.005122], [0.0074, 5.946802, 26.266924], [0.0074, 5.946802, 34.67745], [0.0074, 5.946802, 43.087976], [2.965979, 2.973302, 26.266924], [2.965979, 2.973302, 34.67745], [2.965979, 2.973302, 43.087976], [1.486868, 1.486549, 28.374677], [1.486868, 1.486549, 36.785203], [1.486868, 1.486549, 45.195729], [4.460369, 1.486951, 28.364433], [4.460368, 1.486951, 36.774959], [4.460368, 1.486951, 45.185485], [1.486511, 4.460049, 28.374677], [1.486511, 4.460049, 36.785203], [1.48651, 4.460049, 45.195729], [4.460011, 4.460451, 28.364433], [4.460011, 4.460451, 36.774959], [4.460011, 4.460451, 45.185485], [5.939478, 0.000198, 22.061661], [5.939479, 0.000198, 30.472187], [5.939478, 0.000198, 38.882713], [5.939479, 0.000198, 47.293239], [2.980901, 2.973698, 30.472187], [2.980901, 2.973698, 38.882713], [2.980901, 2.973698, 47.293239], [5.94694, -0.0, 24.164292], [5.94694, -0.0, 32.574818], [5.94694, -0.0, 40.985344], [2.973439, 2.9735, 24.164292], [2.973439, 2.9735, 32.574818], [2.973439, 2.9735, 40.985344], [2.9735, 2.9735, -0.0], [5.94694, -0.0, 28.369555], [5.946939, -0.0, 36.780081], [5.94694, -0.0, 45.190607], [2.97344, 2.9735, 28.369555], [2.97344, 2.9735, 36.780081], [2.973439, 2.9735, 45.190607], [2.973236, 5.946573, 26.266924], [2.973236, 5.946573, 34.67745], [2.973236, 5.946573, 43.087976], [0.000143, 2.973073, 26.266924], [0.000143, 2.973073, 34.67745], [0.000143, 2.973073, 43.087976], [2.973644, 0.000427, 22.061661], [2.973644, 0.000427, 30.472187], [2.973644, 0.000427, 38.882713], [2.973644, 0.000427, 47.293239], [5.946736, 2.973927, 30.472187], [5.946736, 2.973927, 38.882713], [5.946736, 2.973927, 47.293239]]}, "structure_after_relaxing_A": {"symbols": ["O", "O", "O", "O", "O", "O", "O", "O", "O", "O", "O", "O", "O", "O", "O", "O", "O", "O", "O", "O", "O", "O", "O", "O", "O", "O", "O", "O", "O", "O", "O", "O", "O", "Hf", "Hf", "Hf", "Ti", "Ti", "Ti", "Ti", "Ti", "Hf", "Hf", "Hf", "Ba", "Ba", "Ba", "Ba", "Ba", "Ba", "Ba", "Ba", "Ba", "Ba", "Ba", "O", "O", "O", "O", "O", "O", "O", "O", "O", "O", "O", "O", "O", "O", "O", "O", "O", "O", "O", "O", "O", "O", "O", "O", "O", "O", "O", "O", "O", "O", "O", "O", "O", "O", "O", "O", "O", "O", "O", "Zr", "Zr", "Zr", "Zr", "Zr", "Zr", "Zr", "Zr", "Zr", "Zr", "Zr", "Zr", "Zr", "Ba", "Ba", "Ba", "Ba", "Ba", "Ba", "Ba", "Ba", "Ba", "Ba", "Ba", "Ba", "Ba"], "cell": [[5.947, 0.0, 0.0], [0.0, 5.947, 0.0], [-6e-05, 0.0, 49.39587]], "positions": [[1.483622, 1.477306, 49.327732], [1.514955, 1.514976, 8.022034], [1.51457, 1.514756, 16.044704], [4.432038, 1.51493, 8.02281], [4.431893, 1.514922, 16.045435], [1.483585, 4.46974, 49.327733], [1.514918, 4.43207, 8.022035], [1.514533, 4.43229, 16.044705], [4.432001, 4.432024, 8.022811], [4.431856, 4.432032, 16.045436], [0.006564, 2.1e-05, 2.066316], [0.000565, 2.1e-05, 10.094562], [-4e-06, 2.1e-05, 18.121675], [2.968102, 2.973521, 2.003439], [2.97288, 2.973521, 9.961494], [2.972221, 2.973521, 17.977576], [1.455996, 1.458261, 4.023144], [1.458527, 1.45857, 12.034021], [1.455617, 1.456616, 20.065768], [4.489598, 1.455125, 4.018432], [4.488444, 1.458524, 12.033245], [4.489295, 1.45671, 20.063967], [1.455959, 4.488785, 4.023145], [1.45849, 4.488476, 12.034022], [1.45558, 4.49043, 20.065769], [4.489561, 4.491829, 4.018432], [4.488407, 4.48843, 12.033245], [4.489258, 4.490244, 20.063967], [5.944761, 5.946979, 5.953848], [5.946369, 5.946979, 13.972705], [2.973888, 2.973479, 6.100985], [2.974054, 2.973479, 14.105773], [2.974917, 2.973479, 22.092462], [-0.002192, 0.0, -0.04903], [5.946978, 0.0, 8.022422], [5.94699, 0.0, 16.049294], [2.973478, 2.9735, 8.022422], [2.9735, 2.9735, 16.041596], [5.941626, 0.0, 4.00907], [5.946967, 0.0, 12.033633], [5.946487, 0.0, 20.075444], [2.967499, 2.9735, 4.036026], [2.973467, 2.9735, 12.033633], [2.973368, 2.9735, 20.049766], [2.969868, 5.94697, 2.033775], [2.97342, 5.94697, 10.028016], [2.973106, 5.94697, 18.047412], [-0.003896, 2.97347, 2.03389], [2.5e-05, 2.97347, 10.028039], [-0.000498, 2.97347, 18.047401], [2.973615, 3e-05, 6.02998], [2.973514, 3e-05, 14.039251], [5.94646, 2.97353, 6.030009], [5.946909, 2.97353, 14.039227], [5.946348, 2.97353, 22.058125], [1.483794, 1.484717, 24.170873], [1.486868, 1.486549, 32.569696], [1.48745, 1.486427, 40.969079], [4.461232, 1.484846, 24.176811], [4.460368, 1.486951, 32.57994], [4.461034, 1.486984, 40.982207], [4.472751, 1.480987, -0.054774], [1.483436, 4.461881, 24.170873], [1.486511, 4.460049, 32.569696], [1.487093, 4.460171, 40.969079], [4.460875, 4.462556, 24.176811], [4.460011, 4.460451, 32.57994], [4.460677, 4.460418, 40.982207], [4.472393, 4.466415, -0.054774], [0.004702, 5.946802, 26.260875], [0.0074, 5.946802, 34.67745], [0.011806, 5.946802, 43.072947], [2.967013, 2.973302, 26.275052], [2.965979, 2.973302, 34.67745], [2.963504, 2.973302, 43.066611], [1.486099, 1.48633, 28.375781], [1.486868, 1.486549, 36.785203], [1.488654, 1.485596, 45.170202], [4.460019, 1.486746, 28.366458], [4.460368, 1.486951, 36.774959], [4.462823, 1.487228, 45.154063], [1.485742, 4.460268, 28.375781], [1.486511, 4.460049, 36.785203], [1.488296, 4.461002, 45.170202], [4.459661, 4.460656, 28.366458], [4.460011, 4.460451, 36.774959], [4.462466, 4.460174, 45.154063], [5.943392, 0.000198, 22.018453], [5.939633, 0.000198, 30.471293], [5.939478, 0.000198, 38.882713], [5.938572, 0.000198, 47.270549], [2.980309, 2.973698, 30.474167], [2.980901, 2.973698, 38.882713], [2.989343, 2.973698, 47.245617], [5.946241, 0.0, 24.162044], [5.94694, 0.0, 32.574818], [5.947885, 0.0, 40.977522], [2.97207, 2.9735, 24.18243], [2.973439, 2.9735, 32.574818], [2.973797, 2.9735, 40.97322], [2.972585, 2.9735, -0.07249], [5.946288, 0.0, 28.368166], [5.946939, 0.0, 36.780081], [5.947992, 0.0, 45.169404], [2.973018, 2.9735, 28.374548], [2.97344, 2.9735, 36.780081], [2.974029, 2.9735, 45.155155], [2.972596, 5.946573, 26.265681], [2.973236, 5.946573, 34.67745], [2.974396, 5.946573, 43.070144], [-0.001063, 2.973073, 26.265668], [0.000143, 2.973073, 34.67745], [0.000753, 2.973073, 43.070113], [2.973025, 0.000427, 22.05814], [2.97321, 0.000427, 30.472166], [2.973644, 0.000427, 38.882713], [2.970773, 0.000427, 47.257712], [5.946688, 2.973927, 30.472181], [5.946736, 2.973927, 38.882713], [5.942726, 2.973927, 47.257731]]}}, "run_times": ["r²SCAN relaxation of a strained layer in the DFT code, 4 runs (20 atoms): 51 to 95 s each on 16 vCPUs (AMD EPYC, Intel Xeon).", "r²SCAN bands and permittivity of a strained layer in the DFT code, 2 runs (20 atoms): 113 to 216 s each on 16 vCPUs (AMD EPYC, Intel Xeon).", "r²SCAN, HSE06, dielectric-dependent hybrid and spin–orbit levels of a strained layer in the DFT code, 2 runs (20 atoms): 157 to 251 s each on 16 vCPUs (AMD EPYC, Intel Xeon).", "r²SCAN relaxation of the superlattice (120 atoms): 463 s on 16 vCPUs (Intel Xeon)."]}